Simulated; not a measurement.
{"formula": "Ag2AlBSe4", "space_group": "I-4", "property": "point defect", "of": {"defect": "Sr on Ag's site", "site": ["Ag", "2c", 0, 0.5, 0.25]}, "method": {"name": "r²SCAN supercell at one k-point, searched from several starting structures in PBEsol, corrected for its size, and set against HSE06's band edges", "program": "VASP 6.6.1, with our DFT code for the band edges and the permittivity, and pydefect 0.10.1 for the correction"}, "notes": ["Charges from +1 to −1 were calculated, in a supercell of 48 atoms whose images lie 10.6 Å apart. There, at one mean-value k-point, away from Γ, VASP relaxed twelve defect structures with PBEsol, and then, with r²SCAN, the best at each charge that the defect held. A relaxation stops, often at its first step in the second functional, once it is predicted to gain under 4 meV more in the first or 8 meV in the second, and that gain is counted. One that runs out of steps may have up to 50 meV left. The size correction (after Kumagai and Oba) uses a static permittivity of 8.7 to 9.8 by axis. Of two sites it is on the one that is lowest at a charge of +1, by 0.59 eV in PBEsol. Its other charges were started only there, and on another site its levels may differ.", "Only the nearest neighbours are listed, so longer bonds may be left out.", "The remaining notes are on the crystal's structure and ground state.", "r²SCAN puts Cu's and Ag's filled d levels too high, so such a compound's gap is typically 0.6 to 1.1 eV too narrow, and can close."], "caution": "Some of these results are doubtful; see the notes after them.", "values": {"stable_charges": null, "transition_levels": null, "formation_energy_with_fermi_level_at_valence_band_top_eV": null, "formation_energy_with_fermi_level_in_mid_gap_eV": null}, "structure": {"cell": {"a": 5.87, "c": 10.145}, "sites": [["Ag", "2a", 0, 0, 0], ["Ag", "2c", 0, 0.5, 0.25], ["Al", "2b", 0, 0, 0.5], ["B", "2d", 0, 0.5, 0.75], ["Se", "8g", 0.191, 0.2773, 0.635]], "relaxed_in": "r²SCAN", "starting_structure": "a calculated one from the Alexandria database"}, "ground_state": {"method": "r²SCAN", "program": "our DFT code", "energy_above_hull_meV_per_atom": 37, "magnetic_order": "none"}, "notes_on_the_results": {"notes": ["The band edges are HSE06's, by our DFT code, 2.4 eV apart. Aligned by the mean electrostatic potential, HSE06's valence-band top lies 0.41 eV below r²SCAN's, and its conduction-band bottom 0.17 eV above r²SCAN's, whose gap is 1.78 eV with the supercell's settings. Unless it is said below, a deep level stays put while those edges move, so its depth changes by that edge's shift.", "The defect's levels aren't settled, since at a charge of −1 the whole cell rearranged. Started from the same rearrangement, the perfect supercell gains nothing that matters in PBEsol, so the rearrangement is the defect's own, and reaches too far for this cell.", "The study goes on without counting those runs of the defect, so none of the numbers below is settled. That leaves no calculated state at a charge of −1, though one there may be stable. It may lie far lower, so any formation energy below may be far too high, and any charge beyond those that were calculated is a guess. As the Fermi level rises through the gap, the defect's charge goes from +1 to 0. (+1/0) is shallow: no deeper state of its electron was found, and a hydrogen-like model with a calculated band mass of 0.17 free-electron masses binds it by roughly 0.026 eV.", "At a charge of +1, it has 4 Se at 2.91 to 2.97 Å, where Ag had 4 Se at 2.70 Å, and lies 0.4 Å off the site.", "Formation energy, not settled: 1.69 eV with the Fermi level in mid-gap (0.50 eV at the valence-band top and 2.84 eV at the conduction-band bottom), under the conditions of growth that favour the defect most, with chemical potentials, counted from the elements at 0 K, of −4.73 eV for Sr and −0.16 eV for Ag, in equilibrium with solid BSe from our own calculations, solid BSe₂ from the Materials Project, solid Ag₉AlSe₆ from the Materials Project, solid AgAlSe₂ from the Materials Project and solid SrAl₂Se₄ from the Materials Project. These energies put the crystal 37 meV per atom above its competing phases of other formulas, so it is taken as level with them, which narrows the chemical potentials' range or fixes them.", "At a charge of −1 at least one starting structure didn't settle, or rearranged the whole cell, and is left out.", "These further numbers aren't settled. A state at a charge of −1 isn't counted, since the whole cell rearranged. If it is counted, then by r²SCAN's own states, at +1, 0 and −1, (+1/−1) lies 0.12 eV below the conduction-band bottom."], "on_the_method": {"known_error": "Twenty donors' levels were 0.15 eV from measured ones on average, but the seven deeper than 0.1 eV were 0.4 off and the worst 1.4; formation energies were 0.5 eV off for Schottky and Frenkel pairs, nearly all in halides, and a like calculation of neutral oxygen vacancies was 0.8 eV off."}}, "run_times": {"this_property": ["Our DFT code, r²SCAN single point (8 atoms, 4×4×4 k-mesh): 5 s on 4 vCPUs (AMD EPYC 9R45).", "Our DFT code, HSE06 single point with band energies (8 atoms, 4×4×4 k-mesh, bands at 1 k-point): 47 s on 16 vCPUs (AMD EPYC).", "Our DFT code, r²SCAN single point with band energies (8 atoms, 5×5×5 k-mesh, bands at 4 k-points): 10 s on 4 vCPUs (AMD EPYC).", "Our DFT code, r²SCAN DFPT Γ-point phonons, permittivity and Born charges with their ground state (8 atoms, 5×5×5 k-mesh, further k-points of its own for the field's response): 48 s on 16 vCPUs (AMD EPYC).", "pydefect, finite-size charge corrections, 11 runs: 2 to 3 s each on 4 vCPUs (AMD EPYC), summing to 26 s.", "Its runs, timed or not, include those on the perfect crystal, and any on an element, but not those behind its hull of competing phases."]}}